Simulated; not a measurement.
{"formula": "Hg2AsCl2", "space_group": "C2/m", "property": "orbital make-up of the electronic states", "method": {"name": "r²SCAN+rVV10, with Löwdin's projections of the states", "program": "our DFT code", "known_error": "In our tests on 61 crystals, our DFT code and VASP agreed within 0.05 eV on a centre and 1 point on a share nine times in ten, but another choice of orbitals often changes a share by 10 to 60% of itself, and typically moves a centre by 0.1 eV, or by 0.3 for an early metal's d and 0.7 for a metal's p."}, "notes": ["Our DFT code projects the states on free atoms' orbitals, made orthogonal by Löwdin's method, and our own script averages over energy, so counts and shares are approximate.", "A shell's centre is the mean energy of the middle 80% of its filled states, over all its element's atoms, and its marks are the means around their 10% and 90% points. Its count includes its share of the bonds, so a formally empty shell has one too.", "Energies are from the valence-band top, and states are counted down to −17 eV. A shell may have gaps between its marks, so its centre is a mean and needn't be a level. Weight in a distant band can pull a mark far out, and the centre too.", "The shares of the highest filled and the lowest empty state are means over any states that are degenerate with them. Those within 0.3 eV can differ, since a flatter band nearby can outweigh that state.", "These states are calculated without spin–orbit coupling, which would split Hg 5d.", "The remaining notes are on the crystal's structure and ground state.", "A measured crystal that otherwise matches it is reported with a distortion to a lower symmetry, which the calculated one lacks.", "The gap in r²SCAN+rVV10 is typically 20 to 30% too narrow, by our tests."], "caution": "Some of these results are doubtful; see the notes after them.", "structure": {"cell": {"a": 8.849, "b": 8.204, "c": 7.829, "beta": 117.08}, "sites": [["Hg", "4e", 0.25, 0.25, 0], ["Hg", "4i", 0.2073, 0, 0.4429], ["As", "4i", 0.1507, 0, 0.1004], ["Cl", "4h", 0, 0.2255, 0.5], ["Cl", "4i", 0.3916, 0, 0.7853]], "relaxed_in": "r²SCAN+rVV10", "starting_structure": "a calculated one from the Alexandria database"}, "values": {"filled_shells": {"Hg 5d": {"electrons_per_atom": 9.9, "centre_eV": -5.94, "lower_mark_eV": -6.7, "upper_mark_eV": -4.9}, "As 4s": {"electrons_per_atom": 1.7, "centre_eV": -10.85, "lower_mark_eV": -12.6, "upper_mark_eV": -5.1}, "As 4p": {"electrons_per_atom": 3.8, "centre_eV": -2.87, "lower_mark_eV": null, "upper_mark_eV": -0.6}, "Cl 3p": {"electrons_per_atom": 5.7, "centre_eV": -1.84, "lower_mark_eV": -4.4, "upper_mark_eV": -0.7}}, "shares_within_0.3_eV_of_the_valence_band_top_percent": {"Cl 3p": 50, "As 4p": 33, "Hg 5d": 8, "the rest": 9}, "shares_within_0.3_eV_of_the_conduction_band_bottom_percent": {"As 4p": 20, "As 4s": 18, "Cl 3p": 10, "Hg 5d": 3, "the rest": 49}, "shares_of_the_highest_filled_state_percent": {"Cl 3p": 46, "As 4p": 38, "Hg 5d": 9, "the rest": 7}, "shares_of_the_lowest_empty_state_percent": {"As 4p": 20, "As 4s": 19, "Cl 3p": 7, "Hg 5d": 3, "the rest": 50}}, "ground_state": {"method": "r²SCAN+rVV10", "program": "our DFT code", "energy_above_hull_meV_per_atom": 0, "magnetic_order": "none"}, "notes_on_the_results": {"notes": ["Part of As 4p lies far down, among the s bands, which pull its lower mark down to −7.2 eV, so that isn't given as a value.", "The rest of the states lies in shells that aren't named, such as most elements' outer s, or in no orbital, as between the atoms. At the conduction-band bottom it is so large that the named shells are a poor description. Most metals' empty p shells aren't projected on, so their neighbours' counts and shares take in part of that weight."]}, "run_times": {"this_property": ["Our DFT code, r²SCAN+rVV10 single point with density of states (10 atoms, 100 k-points, 800-point k-mesh for the density of states): 52 s on 16 vCPUs (Intel Xeon)."]}}